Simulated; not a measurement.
{"formula": "CsNaAgF6", "space_group": "C2", "property": "refractive index and optical absorption", "method": {"name": "r²SCAN by independent particles, moved to HSE06's gap, without excitons, local fields, phonons or spin–orbit coupling", "program": "dft", "known_error": "We have no test on magnets, and in our tests on 54 other crystals with direct gaps over 1.2 eV, it missed the refractive index measured below the gap by 3% on average."}, "notes": ["The onsets share the error of HSE06's gap. We have no test on such magnets, and in our tests on 44 magnetic insulators of 3d metals HSE06 missed the measured gap by 0.7 eV on average.", "Coordinates of k are in the reciprocal axes of the conventional cell.", "The remaining notes are on the crystal's structure and ground state.", "r²SCAN can choose the wrong magnetic order, or give one to a crystal that really has none."], "caution": "Some of these results are doubtful; see the notes after them.", "values": {"refractive_index_at_long_wavelengths": 1.63, "electronic_permittivity": 2.64, "refractive_index_at_589_nm": 1.73, "refractive_index_at_589_nm_by_polarisation": {"at 41° from c": 1.68, "along b": 1.7, "at 40° from a": 1.8}, "birefringence_at_long_wavelengths": 0.051, "birefringence_at_589_nm": 0.112, "abbe_number": null, "onset_of_direct_absorption_at_1_per_μm_eV": 2.24, "onset_above_band_gap_eV": 0.02, "onset_of_direct_absorption_at_10_per_μm_eV": 3.66, "direct_absorption_at_589_nm_per_μm": 0, "efficiency_of_an_ideal_solar_cell_0.5_μm_thick_by_direct_absorption_percent": 4.3}, "structure": {"cell": {"a": 5.901, "b": 9.648, "c": 6.382, "beta": 91.42}, "sites": [["Cs", "2a", 0, 0, 0], ["Na", "2b", 0, 0.6747, 0.5], ["Ag", "2b", 0, 0.3303, 0.5], ["F", "4c", 0.1387, 0.4751, 0.6662], ["F", "4c", 0.1563, 0.1918, 0.6668], ["F", "4c", 0.2212, 0.8169, 0.6976]], "relaxed_in": "r²SCAN", "starting_structure": "a calculated one from the Alexandria database"}, "ground_state": {"method": "r²SCAN", "program": "dft", "energy_above_hull_meV_per_atom": 31, "magnetic_order": "ferromagnetic", "kind_of_order_is_decided_in_this_method": false}, "notes_on_the_results": {"notes": ["Every transition is moved up by 1.50 eV, which makes the least direct gap 2.24 eV, as in HSE06. That is also its band gap, to within 0.02 eV.", "The transition across r²SCAN's least direct gap, at the zone-boundary point k = (0, 1, 0.5), is forbidden or nearly so: its Kane energy 2|p|²/m is under 0.01 eV. No transition at that point up to 3.0 eV higher has a mean Kane energy of 1 eV.", "Up to 9 eV, the mean ε₂, smoothed by 0.1 eV, has peaks of 5.3 at 4.1 eV, 1.4 at 5.0 eV and 8.1 at 5.9 eV.", "The mean index rises by 0.0183 from 656 to 486 nm, for an Abbe number of 39.8, which doesn't count, since the crystal absorbs at or near those wavelengths.", "Sunlight (AM1.5G) offers 10.2 mA/cm² above the band gap of 2.23 eV, of which a film 500 nm thick on a mirror, with no reflection at its front, absorbs 2.5. With only the radiative loss of a perfect absorber with that gap, a film's efficiency would be 4.3%. That is as uncertain as the absorption near the edge.", "The shift exceeds the gap that it corrects, so the strength of the absorption near the edge is uncertain. Where that absorption is strong, the index is uncertain too, even at long wavelengths. In a magnet one shift for all transitions is crude, and those within an ion's own shell, which colour many such crystals, are missing.", "The remaining notes are on the crystal's structure and ground state.", "The magnetic order is undecided, since the lowest states are too close to rank with confidence.", "The gap depends on the order: in r²SCAN and on the same k-points, another state, with opposed spins and no net moment, has a gap that is 0.06 eV wider.", "Without a U, the gap in r²SCAN of a compound with moments on an open d shell can be several times too narrow."]}, "run_times": {"this_property": ["HSE06 single point with band energies (9 atoms, 45 k-points, bands at 8 k-points, spin-polarised): 62 s on 16 vCPUs (Intel Xeon).", "r²SCAN single point with independent-particle optics (9 atoms, 240 k-points, 120-point k-mesh for the optics, 76 bands, k·p interpolation between the k-points, spin-polarised): 60 s on 16 vCPUs (Intel Xeon).", "r²SCAN single point with independent-particle optics (9 atoms, 240 k-points, 1 k-point for the optics, 14 empty bands, spin-polarised): 41 s on 16 vCPUs (AMD EPYC).", "Together these used 43 vCPU-minutes."]}}